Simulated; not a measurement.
{"formula": "Ru4RhAl5", "space_group": "P4/mmm", "property": "Bader charges", "method": {"name": "r²SCAN, with Bader's analysis of the density", "program": "our DFT code", "known_error": "In our tests on over 100 crystals, our DFT code's and VASP's mean charges of an element differed by 0.01 e in the median, and by about 0.3 e at most, in perchlorates, where our DFT code's match a calculation with all the electrons."}, "notes": ["Sites are numbered by element in the order of the structure's list, and are given only where an element's atoms differ by 0.05 e or more.", "A Bader charge is not an oxidation state: in a salt it's usually smaller, and in an alloy it also counts how the atoms share the space.", "Our own script averages the atoms' charges, and gives any maximum of the density on a bond between two like atoms of a non-metal or metalloid to those atoms.", "Electrons between the atoms, as in an electride, count as an atom's unless the density has a maximum there."], "values": {"mean_charges_e": {"Ru": -2.11, "Rh": -1.92, "Al": 2.07}, "charges_of_unlike_sites_e": {"Ru1": -2.16, "Ru2": -2.06}, "mean_basin_volumes_Å3": {"Ru": 21.6, "Rh": 21.2, "Al": 4.9}}, "structure": {"cell": {"a": 2.979, "c": 14.926}, "sites": [["Ru", "2g", 0, 0, 0.2], ["Ru", "2g", 0, 0, 0.4001], ["Rh", "1a", 0, 0, 0], ["Al", "1d", 0.5, 0.5, 0.5], ["Al", "2h", 0.5, 0.5, 0.1024], ["Al", "2h", 0.5, 0.5, 0.3]], "relaxed_in": "r²SCAN", "starting_structure": "a calculated one from the Alexandria database"}, "ground_state": {"method": "r²SCAN", "program": "our DFT code", "energy_above_hull_meV_per_atom": 7, "magnetic_order": "none"}, "run_times": {"this_property": ["Our DFT code, r²SCAN single point with Bader charges (10 atoms, 676 k-points): 25 s on 4 vCPUs (AMD EPYC)."]}}